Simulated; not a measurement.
{"formula": "RbK3Zn4Br12", "space_group": "R32", "property": "Bader charges", "method": {"name": "r²SCAN+rVV10, with Bader's analysis of the density", "program": "our DFT code", "known_error": "In our tests on over 100 crystals, our DFT code's and VASP's mean charges of an element differed by 0.01 e in the median, and by about 0.3 e at most, in perchlorates, where our DFT code's match a calculation with all the electrons."}, "notes": ["A Bader charge is not an oxidation state: in a salt it's usually smaller, and in an alloy it also counts how the atoms share the space.", "Our own script averages the atoms' charges, and gives any maximum of the density on a bond between two like atoms of a non-metal or metalloid to those atoms.", "The remaining notes are on the crystal's structure and ground state.", "The gap of a halide in r²SCAN+rVV10 is typically 25 to 35% too narrow, by our tests."], "structure": {"cell": {"a": 15.412, "c": 11.812}, "sites": [["Rb", "3a", 0, 0, 0], ["K", "9d", 0.5353, 0, 0], ["Zn", "3b", 0, 0, 0.5], ["Zn", "9e", 0.4584, 0, 0.5], ["Br", "9e", 0.6085, 0, 0.5], ["Br", "9e", 0.8503, 0, 0.5], ["Br", "18f", 0.0222, 0.2019, 0.1644]], "relaxed_in": "r²SCAN+rVV10", "starting_structure": "a calculated one from the Alexandria database"}, "values": {"mean_charges_e": {"Rb": 0.88, "K": 0.85, "Zn": 1.01, "Br": -0.62}, "mean_basin_volumes_Å3": {"Rb": 31.0, "K": 21.7, "Zn": 17.3, "Br": 45.3}}, "ground_state": {"method": "r²SCAN+rVV10", "program": "our DFT code", "energy_above_hull_meV_per_atom": 126, "magnetic_order": "none"}, "notes_on_the_results": {"notes": ["The basins leave out 12% of the cell, where the density is under 0.001 electrons per bohr³."]}, "run_times": {"this_property": ["Our DFT code, r²SCAN+rVV10 single point with Bader charges (20 atoms, 4×4×4 k-mesh): 20 s on 16 vCPUs (Intel Xeon)."]}}